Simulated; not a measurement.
{"title": "On HfF₄(100), one Hf atom takes 2 I in exchange for the surface's halide", "sort": "ligand exchange", "process": "A model of a step in thermal atomic layer etching. Materials and reagents are varied systematically, so this pair needn't be a known or workable etch.", "surface": "HfF₄(100). The reacting atom is one of the top Hf atoms, chosen for its low coordination. It starts with 6 F as neighbours, of which 1 F is terminal.", "notation": "Each energy is that of its equation's right side less the left, so it's negative where energy is released. What isn't in square brackets is a gas.", "series": [{"series": "On fluorides and fluorinated surfaces, a metal atom takes 2 I in exchange for the surface's halide", "what_changes": "the surface", "here": "HfF₄(100)"}, {"series": "On surfaces of HfF₄, a metal atom takes 2 I in exchange for the surface's halide", "what_changes": "the face or the site", "here": "HfF₄(100)"}, {"series": "On HfF₄(100), one Hf atom takes 2 of an anionic ligand in exchange for the surface's halide", "what_changes": "the ligand", "here": "I"}, {"series": "On HfF₄(100), one Hf atom takes one I after another", "what_changes": "their number", "here": 2}], "method": {"slab": "The slab was cut from the crystal, at r²SCAN+rVV10's lattice, as a stoichiometric and nonpolar one whose ending the learned potential PET-MAD chose. Both its sides were relaxed in r²SCAN+rVV10 before its lowest atoms were held. For this record DFT relaxed all but the 54 held atoms of the slab's 160 (Hf₃₂F₁₂₈), in a periodic cell of 12.51 by 12.51 Å at 104° (1.52 nm²) that is 32.5 Å high.", "dft": "Plane-wave PAW DFT in our DFT code, with a cutoff of 570 eV (around which the plane waves fade out), the Γ point alone, Gaussian smearing of 0.02 eV and a dipole correction. Each gas is one molecule in a box, at the same cutoff. Structures were converged on r²SCAN+rVV10's own forces, to 0.03 eV/Å unless a doubt says otherwise, by our optimiser, in which a learned potential only chooses the next point. Each energy is then a single point with a search for lower electronic states, magnetic ones included. The values in HSE06-D3(BJ), rev-vdW-DF2, RPBE and ωB97M-V are such single points on r²SCAN+rVV10's structures, and not those methods' own minima or saddles. RPBE has no dispersion term, so can put a state that dispersion binds, as it does a large adsorbed molecule, far too high.", "search": "Each changed surface was searched with the potential PET-MAD-S 1.6, learned from r²SCAN without spin, with D3(BJ) added, in 144 to 480 relaxations from random starts, short hot dynamics, ligands placed anew and hops of anions. Only forms in which every ligand is whole and bonded to the reacting atom, and no other metal atom has moved by over 1.6 Å, were counted. Those counts include a deeper search, from new starts and with more moves of anions, for the surface with 2 I on its Hf atom and 2 F fewer and the surface without its Hf atom and 4 F. The vacancy was also searched without the limit on moves, which gained 0.1 eV at most. Molecules' shapes and spins were searched with the learned potential OrbMol-v2. DFT relaxed the lowest one or few of each, and its own lowest is given. A lower form may exist.", "crystal": "The bulk crystal is HfF₄ in the space group C2/c, relaxed in r²SCAN+rVV10, with a 3×3×4 mesh of k-points."}, "known_errors": ["This sort missed our check against the temperatures at which chlorosilanes and TiCl₄ begin to etch fluoride powders, which tests only an order. Over 17 cases, the energy of an atom's whole removal from one flat face in r²SCAN+rVV10 put 28 of 38 like pairs (74%) in the measured order, where the mark was 75% and chance gives 50%. Those cases rest on seven slabs, and no other ligand or sort of surface was tested.", "A search with twice the effort and another seed led DFT to a form of one of the changed surfaces over 0.1 eV lower in 11 of 46 repeated cases (by up to 1.33 eV). Those repeats were made without any deeper search. On halides, slabs with 1.5 to 2.1 times the atoms changed 12 cases' energies by 0.076 eV on average (2.1% of their mean size), and by at most 0.22. VASP, on the same structures and where it found the same total moments, changed 26 cases' energies by 0.035 eV on average (1.3% of their mean size), and by at most 0.18. A finer k-mesh changed 24 cases' energies by 0.007 eV on average (0.2% of their mean size), and by at most 0.08.", "With two or more ligands on the atom, one search alone can miss a far lower form. ", "Molecules and crystals passed our check of the changes between like cases, against measured or tabulated enthalpies, which include the vibrations that these energies lack. r²SCAN+rVV10's mean errors, with their shares of the enthalpies' mean size, were 0.17 eV (5%) for 19 sublimations of halides, 0.10 eV (9%) for 13 gaseous dimers and adducts, 0.31 eV (33%) for 9 gas reactions that each exchange two to four F for Cl (half of it from InF₃ alone) and 0.33 eV (35%) for 4 reactions that form gaseous acetylacetonates. In the first two groups its values mostly lie above the enthalpies. On r²SCAN+rVV10's structures the four shares were 4, 8, 50 and 52% in HSE06-D3(BJ); 11, 10, 39 and 46% in rev-vdW-DF2; 43, 42, 41 and 53% in RPBE; 4, 5, 35 and 24% in ωB97M-V.", "Energies are electronic ones, extrapolated to no smearing, with no zero-point, thermal or entropy terms and no spin–orbit coupling. They hold for this slab and coverage, and the slab's size wasn't varied for this case.", "These are differences between minima. No barrier was calculated, nor any decomposition of the ligands, and each gas is the one written molecule, though some would condense or form larger ones."], "values": [{"quantity": "energy to take up the last ligand from its acid", "definition": "[the surface with 1 I on its Hf atom and 1 F fewer] + HI → [the surface with 2 I on its Hf atom and 2 F fewer] + HF", "eV": {"r²SCAN+rVV10": 0.46, "HSE06-D3(BJ)": 0.3, "rev-vdW-DF2": 0.59, "RPBE": 1.07, "ωB97M-V": 0.39}, "agreement": "The 4 methods with dispersion agree on the sign, and span 0.29 eV, or 63% of r²SCAN+rVV10's value. RPBE, without dispersion, has the same sign as r²SCAN+rVV10."}, {"quantity": "energy for the atom to leave with its ligands", "definition": "[the surface with 2 I on its Hf atom and 2 F fewer] → [the surface without its Hf atom and 4 F] + HfF₂I₂", "eV": {"r²SCAN+rVV10": 3.43, "HSE06-D3(BJ)": 3.16, "rev-vdW-DF2": 2.41, "RPBE": -0.14, "ωB97M-V": 3.57}, "agreement": "The 4 methods with dispersion agree on the sign, and span 1.16 eV, or 34% of r²SCAN+rVV10's value. RPBE, without dispersion, has the opposite sign to r²SCAN+rVV10."}, {"quantity": "energy for the atom to leave as its plain halide", "definition": "[the starting surface] → [the surface without its Hf atom and 4 F] + HfF₄", "eV": {"r²SCAN+rVV10": 3.65, "HSE06-D3(BJ)": 3.23, "rev-vdW-DF2": 2.69, "RPBE": 0.81, "ωB97M-V": 3.69}, "agreement": "The 4 methods with dispersion agree on the sign, and span 1.00 eV, or 27% of r²SCAN+rVV10's value. RPBE, without dispersion, has the same sign as r²SCAN+rVV10."}, {"quantity": "energy of the whole removal from this site", "definition": "[the starting surface] + 2 HI → [the surface without its Hf atom and 4 F] + HfF₂I₂ + 2 HF", "eV": {"r²SCAN+rVV10": 4.29, "HSE06-D3(BJ)": 3.67, "rev-vdW-DF2": 3.42, "RPBE": 1.52, "ωB97M-V": 4.35}, "agreement": "The 4 methods with dispersion agree on the sign, and span 0.93 eV, or 22% of r²SCAN+rVV10's value. RPBE, without dispersion, has the same sign as r²SCAN+rVV10."}, {"quantity": "energy of the whole removal from the bulk crystal", "definition": "[one Hf atom's share of the bulk crystal] + 2 HI → HfF₂I₂ + 2 HF", "eV": {"r²SCAN+rVV10": 3.37, "HSE06-D3(BJ)": 2.83, "rev-vdW-DF2": 2.7, "RPBE": 1.2, "ωB97M-V": 3.43}, "agreement": "The 4 methods with dispersion agree on the sign, and span 0.73 eV, or 22% of r²SCAN+rVV10's value. RPBE, without dispersion, has the same sign as r²SCAN+rVV10."}, {"quantity": "energy to take up the last ligand from another reagent", "definition": "[the surface with 1 I on its Hf atom and 1 F fewer] + SiI₄ → [the surface with 2 I on its Hf atom and 2 F fewer] + SiFI₃", "eV": {"r²SCAN+rVV10": -0.11, "HSE06-D3(BJ)": -0.08, "rev-vdW-DF2": 0.09, "RPBE": 0.59, "ωB97M-V": -0.18}, "agreement": "The 4 methods with dispersion disagree on the sign, and span 0.27 eV, at least twice the size of r²SCAN+rVV10's value. RPBE, without dispersion, has the opposite sign to r²SCAN+rVV10."}, {"quantity": "energy of the whole removal from this site by that reagent", "definition": "[the starting surface] + 2 SiI₄ → [the surface without its Hf atom and 4 F] + HfF₂I₂ + 2 SiFI₃", "eV": {"r²SCAN+rVV10": 3.14, "HSE06-D3(BJ)": 2.93, "rev-vdW-DF2": 2.42, "RPBE": 0.56, "ωB97M-V": 3.2}, "agreement": "The 4 methods with dispersion agree on the sign, and span 0.78 eV, or 25% of r²SCAN+rVV10's value. RPBE, without dispersion, has the same sign as r²SCAN+rVV10."}], "notes": ["In the search for the surface with 2 I on its Hf atom and 2 F fewer, the learned potential met a form 0.19 eV below its own lowest, in which a ligand was no longer bonded to the reacting atom, and which DFT didn't calculate. That form was passed over, so the state may be metastable."], "states": {"about": "All of these are r²SCAN+rVV10's, unless a key names another method. An atom's number is its place in the cell, and a bonded neighbour is any atom within about 1.3 times the sum of the covalent radii. A slab's gap and edges are those of the whole thin slab at its k-points, surface states and underside included, so they aren't the material's own. Where a molecule has no bound empty level, its LUMO is a state of its box. The dipole is the whole cell's, and is positive where its positive end is on top. Numbers differ from state to state. Positions are those of the reacting atom, its ligands and their bonded neighbours, or of the atoms around a vacancy, with the vacuum along +z.", "each": [{"state": "the starting surface", "formula": "Hf₃₂F₁₂₈", "bonded_neighbours_Å": {"Hf30": "F148 1.87, F128 2.01, F134 2.02, F117 2.02, F139 2.04, F109 2.11"}, "bonds_that_tie_it_to_the_surface_Å": {"Hf30": [2.01, 2.02, 2.02, 2.04, 2.11]}, "bader_charges_e": {"Hf30": 2.91}, "gap_eV": {"r²SCAN+rVV10": 6.05, "HSE06-D3(BJ)": 7.61}, "band_edges_from_the_vacuum_eV": {"r²SCAN+rVV10": {"highest_filled": -10.83, "lowest_empty": -4.78}, "HSE06-D3(BJ)": {"highest_filled": -11.99, "lowest_empty": -4.38}}, "dipole_e_Å": 0.0, "positions_Å": "Hf30 4.20 6.51 17.83; F109 5.38 6.00 16.17; F117 4.10 4.52 18.15; F128 5.95 7.34 18.35; F134 3.69 8.34 17.14; F139 2.76 6.08 16.46; F148 3.32 6.80 19.46"}, {"state": "the surface with 1 I on its Hf atom and 1 F fewer", "formula": "Hf₃₂IF₁₂₇", "other_starts_relaxed_by_dft_lie_higher_by_eV": [0.03, 0.33, 0.38], "bonded_neighbours_Å": {"Hf30": "F128 2.00, F134 2.02, F117 2.03, F139 2.04, F109 2.11, I160 2.68"}, "bonds_that_tie_it_to_the_surface_Å": {"Hf30": [2.0, 2.02, 2.03, 2.04, 2.11]}, "ligands'_bonds_to_metal_atoms_Å": ["I: I160–Hf30 2.68"], "rise_from_its_starting_place_Å": 0.01, "bader_charges_e": {"Hf30": 2.74, "I160": -0.46}, "gap_eV": {"r²SCAN+rVV10": 3.16, "HSE06-D3(BJ)": 4.02}, "dipole_e_Å": 0.11}, {"state": "the surface with 2 I on its Hf atom and 2 F fewer", "formula": "Hf₃₂I₂F₁₂₆", "other_starts_relaxed_by_dft_lie_higher_by_eV": [0.0, 0.12, 0.28], "bonded_neighbours_Å": {"Hf30": "F132 2.07, F116 2.07, F146 2.09, F137 2.10, F126 2.12, I160 2.68, I159 3.09"}, "bonds_that_tie_it_to_the_surface_Å": {"Hf30": [2.07, 2.07, 2.09, 2.1, 2.12]}, "ligands'_bonds_to_metal_atoms_Å": ["I: I159–Hf21 3.03, I159–Hf30 3.09", "I: I160–Hf30 2.68"], "rise_from_its_starting_place_Å": 0.0, "bader_charges_e": {"Hf30": 2.67, "I159": -0.53, "I160": -0.46, "sum over the ligands": -1.0}, "gap_eV": {"r²SCAN+rVV10": 2.93, "HSE06-D3(BJ)": 3.77}, "band_edges_from_the_vacuum_eV": {"r²SCAN+rVV10": {"highest_filled": -7.57, "lowest_empty": -4.64}, "HSE06-D3(BJ)": {"highest_filled": -7.99, "lowest_empty": -4.22}}, "dipole_e_Å": 0.13, "positions_Å": "Hf21 7.62 8.67 17.85; Hf30 4.32 6.57 17.84; F116 4.06 4.53 18.08; F126 5.61 8.25 17.78; F132 3.37 8.24 17.08; F137 2.85 5.98 16.46; F146 5.42 6.07 16.13; I159 7.09 5.94 19.06; I160 3.12 6.94 20.21"}, {"state": "HI", "formula": "HI", "bonded_neighbours_Å": {"H1": "I2 1.61"}, "bader_charges_e": {"H1": -0.06, "I2": 0.06}}, {"state": "HF", "formula": "HF", "bonded_neighbours_Å": {"H1": "F2 0.92"}, "bader_charges_e": {"H1": 0.72, "F2": -0.72}}, {"state": "the surface without its Hf atom and 4 F", "formula": "Hf₃₁F₁₂₄", "other_starts_relaxed_by_dft_lie_higher_by_eV": [0.05, 0.13, 0.31], "bonded_neighbours_Å": {"F136": "Hf30 1.91", "F115": "Hf24 1.88", "Hf21": "F126 1.88, F138 1.89, F108 2.01, F109 2.11, F125 2.13, F112 2.14", "Hf24": "F115 1.88, F140 1.89, F141 2.03, F116 2.07, F121 2.11, F130 2.13", "Hf29": "F143 1.86, F129 2.03, F123 2.05, F128 2.06, F127 2.06, F137 2.08", "Hf22": "F52 2.02, F50 2.03, F112 2.04, F53 2.04, F45 2.08, F118 2.08, F111 2.09", "F126": "Hf21 1.88", "Hf25": "F139 1.88, F131 1.91, F122 2.13, F141 2.14, F117 2.15, F114 2.16, F108 2.20"}, "gap_eV": {"r²SCAN+rVV10": 5.8, "HSE06-D3(BJ)": 7.39}, "dipole_e_Å": -0.1, "positions_Å": "Hf21 -1.84 -3.47 17.81; Hf22 -2.16 -6.42 15.01; Hf24 2.93 2.53 17.92; Hf25 -0.41 0.39 17.89; Hf29 2.57 10.26 16.90; F115 2.97 4.06 19.01; F126 -1.27 -4.56 19.22; F136 2.88 6.15 16.21"}, {"state": "HfF₂I₂", "formula": "HfI₂F₂", "bonded_neighbours_Å": {"Hf1": "F3 1.87, F2 1.87, I5 2.68, I4 2.68"}, "bader_charges_e": {"Hf1": 2.42, "F2": -0.68, "F3": -0.68, "I4": -0.54, "I5": -0.54}, "homo_lumo_gap_eV": {"r²SCAN+rVV10": 4.59, "HSE06-D3(BJ)": 5.25}, "positions_Å": "Hf1 7.78 8.17 7.57; F2 8.63 9.60 6.71; F3 6.63 7.38 6.34; I4 6.36 9.11 9.64; I5 9.62 6.38 8.35"}, {"state": "HfF₄", "formula": "HfF₄", "bonded_neighbours_Å": {"Hf1": "F5 1.89, F2 1.89, F4 1.89, F3 1.89"}, "bader_charges_e": {"Hf1": 2.78, "F5": -0.69}}, {"state": "SiI₄", "formula": "SiI₄", "bonded_neighbours_Å": {"Si1": "I5 2.44, I3 2.44, I2 2.44, I4 2.44"}, "bader_charges_e": {"Si1": 2.04, "I5": -0.51}}, {"state": "SiFI₃", "formula": "SiI₃F", "bonded_neighbours_Å": {"Si1": "F2 1.58, I5 2.42, I3 2.42, I4 2.42"}, "bader_charges_e": {"Si1": 2.5, "F2": -0.87, "I5": -0.54}}]}, "run_times": ["r²SCAN+rVV10 relaxation in our DFT code, with the learned potential PET-MAD choosing the steps, 17 runs (155 to 160 atoms): 59 to 259 s each on 16 vCPUs (AMD EPYC, Intel Xeon).", "r²SCAN+rVV10 single point in our DFT code, with a search for lower electronic states, 17 runs (155 to 160 atoms): 144 to 307 s each on 16 vCPUs (AMD EPYC, Intel Xeon).", "search for low forms with the learned potential PET-MAD and D3(BJ), 5 runs (155 to 160 atoms): 1,399 to 5,680 s each on 16 vCPUs (AMD EPYC, Intel Xeon).", "search for low forms with the learned potential PET-MAD and D3(BJ), 3 runs (155 to 160 atoms): 2,916 to 3,122 s each on 32 vCPUs (AMD EPYC).", "rev-vdW-DF2 single point in our DFT code, with a search for lower electronic states, 5 runs (155 to 160 atoms): 68 to 238 s each on 16 vCPUs (AMD EPYC, Intel Xeon).", "RPBE single point in our DFT code, with a search for lower electronic states, 5 runs (155 to 160 atoms): 55 to 114 s each on 16 vCPUs (AMD EPYC).", "HSE06-D3(BJ) single point in our DFT code, with a search for lower electronic states, 4 runs (155 to 160 atoms): 23 to 29 s each on one H200.", "ωB97M-V single point in our DFT code, with a search for lower electronic states, 4 runs (155 to 160 atoms): 69 to 75 s each on one H200.", "search for a molecule's low forms with the learned potential OrbMol-v2, 6 runs (2 to 5 atoms): 9 to 16 s each on 8 vCPUs (AMD EPYC, Intel Xeon).", "r²SCAN+rVV10 relaxation of a molecule in our DFT code, with the learned potential OrbMol-v2 choosing the steps, 6 runs (2 to 5 atoms): 12 to 27 s each on 16 vCPUs (AMD EPYC).", "r²SCAN+rVV10 single point of a molecule in our DFT code, with a search for lower electronic states, 6 runs (2 to 5 atoms): 32 to 74 s each on 8 vCPUs (AMD EPYC).", "rev-vdW-DF2 single point of a molecule in our DFT code, with a search for lower electronic states, 6 runs (2 to 5 atoms): 18 to 40 s each on 8 vCPUs (AMD EPYC).", "RPBE single point of a molecule in our DFT code, with a search for lower electronic states, 6 runs (2 to 5 atoms): 9 to 23 s each on 8 vCPUs (AMD EPYC).", "HSE06-D3(BJ) single point of a molecule in our DFT code, with a search for lower electronic states, 2 runs (2 atoms): 19 to 23 s each on 8 vCPUs (AMD EPYC).", "ωB97M-V single point of a molecule in our DFT code, with a search for lower electronic states, 2 runs (2 atoms): 66 to 90 s each on 8 vCPUs (AMD EPYC).", "HSE06-D3(BJ) single point in our DFT code, with a search for lower electronic states (155 atoms): 26 s on one H100.", "ωB97M-V single point in our DFT code, with a search for lower electronic states (155 atoms): 77 s on one H100.", "HSE06-D3(BJ) single point of a molecule in our DFT code, with a search for lower electronic states, 4 runs (5 atoms): 11 to 17 s each on one H200.", "ωB97M-V single point of a molecule in our DFT code, with a search for lower electronic states, 3 runs (5 atoms): 18 to 22 s each on one H200.", "ωB97M-V single point of a molecule in our DFT code, with a search for lower electronic states (5 atoms): 17 s on one H100.", "r²SCAN+rVV10 single point of the bulk crystal in our DFT code, with a search for lower electronic states (30 atoms): 32 s on 16 vCPUs (AMD EPYC).", "rev-vdW-DF2 single point of the bulk crystal in our DFT code, with a search for lower electronic states (30 atoms): 13 s on 16 vCPUs (AMD EPYC).", "RPBE single point of the bulk crystal in our DFT code, with a search for lower electronic states (30 atoms): 12 s on 16 vCPUs (AMD EPYC).", "HSE06-D3(BJ) single point of the bulk crystal in our DFT code, with a search for lower electronic states (30 atoms): 26 s on one H200.", "ωB97M-V single point of the bulk crystal in our DFT code, with a search for lower electronic states (30 atoms): 43 s on one H200."]}